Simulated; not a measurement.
{"formula": "CaBi2Se4", "space_group": "R-3m", "property": "refractive index and optical absorption", "method": {"name": "r²SCAN with spin–orbit coupling, by independent particles, with the shift that would give HSE06's gap without the coupling, and without excitons, local fields or phonons", "program": "dft", "known_error": "In our tests it missed 15 measured gaps of compounds of Tl, Pb or Bi by 0.4 eV on average, mostly too low, and eight refractive indices were 4% too high."}, "notes": ["Each transition is smeared by 0.1 eV, which limits how well an onset is placed.", "Local fields would lower the index and the absorption most for light polarised perpendicular to its layers. In our tests on four layered semiconductors, that index less the one within the layers was 0.2 to 0.6 too high, so a large birefringence may be half the real one, and a small one many times too small or of the wrong sign.", "The remaining notes are on the crystal's structure and ground state.", "The ground state's two gaps alone don't show whether spin–orbit coupling has inverted the bands.", "Without spin–orbit coupling, the gap in r²SCAN+rVV10 of a compound of Pb, Bi or Po can be far wider than the real one, as it is in PbTe and Bi₂Te₃.", "With spin–orbit coupling a gap in r²SCAN+rVV10 is usually too narrow, unless the bands are inverted, so it needn't be nearer the real one than the gap without."], "caution": "Some of these results are doubtful; see the notes after them.", "values": {"refractive_index_at_long_wavelengths": 3.6, "electronic_permittivity": 13.0, "refractive_index_at_589_nm": 3.98, "refractive_index_at_589_nm_by_polarisation": {"across c": 4.0, "along c": 3.96}, "birefringence_at_long_wavelengths": 0.357, "birefringence_at_589_nm": 0.04, "abbe_number": null, "onset_of_direct_absorption_at_1_per_μm_eV": 0.75, "onset_above_band_gap_eV": 0.14, "onset_of_direct_absorption_at_10_per_μm_eV": 1.59, "direct_absorption_at_589_nm_per_μm": 21, "efficiency_of_an_ideal_solar_cell_0.5_μm_thick_by_direct_absorption_percent": 17.7}, "structure": {"cell": {"a": 4.159, "c": 39.674}, "sites": [["Ca", "3a", 0, 0, 0], ["Bi", "6c", 0, 0, 0.4257], ["Se", "6c", 0, 0, 0.131], ["Se", "6c", 0, 0, 0.2906]], "relaxed_in": "r²SCAN+rVV10", "starting_structure": "a calculated one from the Alexandria database"}, "ground_state": {"method": "r²SCAN+rVV10", "program": "dft", "energy_above_hull_meV_per_atom": 19, "magnetic_order": "none"}, "notes_on_the_results": {"notes": ["Every transition is moved up by 0.21 eV, which without the coupling would make the least direct gap 1.31 eV, as in HSE06. The coupling narrows r²SCAN's least direct gap by 0.70 eV, to 0.40 eV, which the shift makes 0.61 eV. It narrows r²SCAN's band gap by 0.70 eV, and the same change turns the 1.31 eV in HSE06 into 0.61 eV.", "Some polarisation reaches 1 per μm at 0.70 eV, and at 0.97 eV all of them do, a spread of 0.27 eV. By axis, it is first reached at 0.70 eV across c and 0.97 eV along c.", "Up to 8 eV, the mean ε₂, smoothed, has peaks of 15 at 3.0 eV and 15 at 4.8 eV.", "Light of 589 nm lies above the direct gap, so the index there is the real part of a complex one, which we haven't tested and which can change fast with the wavelength. The mean index rises by 0.1535 from 656 to 486 nm, for an Abbe number of 19.4, which doesn't count, since the crystal absorbs at or near those wavelengths.", "Sunlight (AM1.5G) offers 61.9 mA/cm² above the band gap of 0.61 eV, of which a film 500 nm thick on a mirror, with no reflection at its front, absorbs 56.7. With only the radiative loss of a perfect absorber with that gap, a film's efficiency would be 17.7%.", "Without the coupling, by the same functional and shift, absorption would reach 1 per μm at 1.77 eV, which is 0.46 eV above its band gap of 1.31 eV; the spread between polarisations would be 0.20 eV; at 589 nm the absorption would be 3.4 per μm and the index 4.06; a film's efficiency would be 22.3%."]}, "run_times": {"this_property": ["r²SCAN single point, 2 runs (7 atoms): 5 s (64 k-points) and 15 s (196 k-points) on 4 vCPUs (AMD EPYC).", "r²SCAN single point with band energies, 2 runs (7 atoms, 64 k-points): 10 s (bands at 3 k-points) and 11 s (bands at 48 k-points) on 4 vCPUs (AMD EPYC).", "HSE06 single point with band energies (7 atoms, 100 k-points, bands at 1 k-point): 27 s on 16 vCPUs (AMD EPYC).", "r²SCAN+SOC single point with band energies (7 atoms, 64 k-points, with a search for the band edges over many further k-points): 9 s on 16 vCPUs (AMD EPYC).", "r²SCAN+SOC ground state and band symmetries (7 atoms, 6×6×6 k-mesh): 30 s on 16 vCPUs (AMD EPYC).", "r²SCAN+SOC single point with independent-particle optics (7 atoms, 256 k-points, 6,912-point k-mesh for the optics, 82 empty bands): 40 min on 16 vCPUs (AMD EPYC).", "r²SCAN single point with independent-particle optics (7 atoms, 256 k-points, 6,912-point k-mesh for the optics, 41 empty bands): 1.7 min on 16 vCPUs (AMD EPYC).", "r²SCAN single point with independent-particle optics (7 atoms, 100 k-points, 41 empty bands): 2.0 min on 4 vCPUs (AMD EPYC).", "Together these used 12 vCPU-hours."]}}